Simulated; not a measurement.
{"step": "Si–Si + HF → Si–F + H–Si", "site": "one of the stack's own Si–Si bonds", "place": "1.0 Å into the Si from interface 1, Si(001) under Si₄O₅N₂", "stack": "Si₄O₅N₂ on Si(001)", "series": ["the reactions of one bond (at Si109–Si110, one of the stack's own Si–Si bonds) in a stack of Si₄O₅N₂ on Si(001), by the reagent"], "model": "The clean cell has 236 atoms and is 11.5 × 11.5 Å in the plane. It repeats 18 Å of Si and 11 Å of amorphous Si₄O₅N₂, with no vacuum. In the plane the Si has r²SCAN's lattice constant (a = 5.444 Å). The film is one small, fully bonded network of about 2.4 g/cm³, which stands in for the glass. The channel's atoms with one, two and three bonds to O or N number 4, 4 and 1 at interface 1, and 4, 5 and 3 at interface 2. The cell is one of 48 networks that were annealed by switching bonds under a model of springs, with six H atoms on chosen sorts of site. The learned potential PET-MAD relaxed the lowest, and r²SCAN chose among eight for a low energy, a clean gap, a small field in the channel and a usual density. The cell was aged until 47 anneals and pushes with PET-MAD proposed nothing that r²SCAN put 0.01 eV lower. r²SCAN then relaxed its atoms and its period. A real interface has many local structures, and this is only one.", "method": "Plane-wave PAW DFT in our DFT code, with waves that fade out about a cutoff of 510 eV and end at 561, the one k-point (¼, ¼, ¼) and 0.01 eV of Gaussian smearing. A model of springs sketched routes for this step, with its possible partners and the sides from which they meet. A learned potential followed those, and proposed 2 routes. The meta-GGA r²SCAN took a single point at each one's top, and relaxed the ends of each, with all atoms free in a fixed lattice. It ran a climbing-image nudged elastic band of five inner images on 1 of them. The screened hybrid HSE06 then relaxed that route's ends and band again. The values in the double range-separated hybrid HISS are single points on HSE06's structures. The values in r²SCAN+rVV10 and the GGA RPBE are single points on r²SCAN's structures. The periodic images of each stage's fitted dipole are removed by this study's own model of layered dielectrics. Every functional's start, top and end were solved with a search for lower electronic states. This is one step at one site of one model, and another mechanism can be lower. The energies have no vibrations, tunnelling or temperature.", "known_errors": "Against 10 measured activation energies of H₂'s reaction with dangling bonds and of the H's loss, with zero-point terms, HSE06 was 0.35 eV off on average (16% of their size). That missed our marks, but beat predicting no change between like cases. The others' mean misses were: HISS 0.36 eV (17%), r²SCAN 0.39 eV (18%). At the Si and Ge of a channel, its barriers counted from H₂ in the gas were on average 0.33 eV too low (21%), and its energies to free an H atom 0.48 eV too high (18%). Some of the measured barriers count from H₂ dissolved in the oxide, which could move that first error by 0.1 eV (6%) either way. Those are all in Si, SiGe, SiC or SiO₂, and no other material's, passivant's or step's energy was checked. In 162 cases drawn at random, a wider search from another seed found a top over 0.1 eV lower in r²SCAN for 11, by up to 1.05 eV (65% of its barrier). In 124 cases, VASP's r²SCAN barrier on the same structures differed by 0.01 eV on average (0.9%).", "conventions": "The reaction energy is the end's less the start's. Each is this route's own local minimum, with the reactants or the products side by side, and their lowest form can lie well under it. Atoms keep their numbers in the clean stack, but for added ones and the site's own H, which follow those, and z runs across the layers. Each near atom is given in one periodic image, so a bond may cross the cell's edge. An IAO charge is an atom's charge in our DFT code's intrinsic atomic orbitals.", "bonds_in_HSE06": {"broken": ["Si109–Si110", "F237–H238"], "formed": ["Si109–H238", "Si110–F237"]}, "barrier_eV": {"HSE06": 1.5, "HISS": 1.57, "r²SCAN": 1.32, "r²SCAN+rVV10": 1.32, "RPBE": 1.38}, "reverse_barrier_eV": {"HSE06": 1.94, "HISS": 2.12, "r²SCAN": 1.88, "r²SCAN+rVV10": 1.86, "RPBE": 1.65}, "reaction_energy_eV": {"HSE06": -0.44, "HISS": -0.55, "r²SCAN": -0.56, "r²SCAN+rVV10": -0.54, "RPBE": -0.27}, "eV over the neutral site alone and HF in the gas": {"start": {"HSE06": -0.06, "HISS": -0.09, "r²SCAN": -0.25, "r²SCAN+rVV10": -0.41, "RPBE": 0.19}, "top": {"HSE06": 1.44, "HISS": 1.49, "r²SCAN": 1.07, "r²SCAN+rVV10": 0.91, "RPBE": 1.57}, "end": {"HSE06": -0.5, "HISS": -0.63, "r²SCAN": -0.81, "r²SCAN+rVV10": -0.95, "RPBE": -0.07}}, "agreement_of_the_functionals": {"spread_of_the_barrier": "0.25 eV, or 17% of HSE06's barrier", "all_give_the_reaction_energy_one_sign": true}, "paths": {"HSE06": {"distance_along_it_angstrom": [0.0, 0.77, 1.56, 2.37, 3.06, 3.66, 4.31], "uncorrected_energy_eV": [0.0, 0.24, 0.61, 1.5, 0.36, -0.3, -0.44], "lengths_angstrom": {"Si109–Si110": [2.51, 2.57, 2.74, 2.97, 3.13, 3.28, 3.38], "Si109–H238": [2.61, 2.39, 2.13, 1.75, 1.53, 1.54, 1.51], "Si110–F237": [3.19, 3.11, 2.77, 2.26, 1.77, 1.66, 1.64], "F237–H238": [0.94, 0.93, 0.95, 1.3, 1.78, 2.09, 2.13]}}, "r²SCAN": {"distance_along_it_angstrom": [0.0, 0.56, 1.13, 1.76, 2.42, 3.38, 4.26], "uncorrected_energy_eV": [0.0, 0.15, 0.35, 0.68, 1.32, -0.17, -0.56], "lengths_angstrom": {"Si109–Si110": [2.51, 2.55, 2.62, 2.8, 2.98, 3.22, 3.34], "Si109–H238": [2.61, 2.44, 2.3, 2.08, 1.75, 1.54, 1.53], "Si110–F237": [3.17, 3.12, 3.03, 2.72, 2.37, 1.71, 1.65], "F237–H238": [0.94, 0.93, 0.94, 0.98, 1.34, 1.96, 2.14]}}}, "hydrogen's_vibrations_in_r²SCAN": {"moving_atoms_with_all_others_held": ["H238"], "harmonic_modes_per_cm": {"start": [513, 693, 3541], "top": ["995i", 755, 1576], "end": [584, 1034, 1863]}, "zero_point_energy_to_add_eV": {"barrier": {"H": -0.15, "D": -0.106}, "reverse_barrier": {"H": -0.071, "D": -0.05}, "reaction_energy": {"H": -0.079, "D": -0.056}}}, "rates": {"about": "Estimates as (kT/h) exp(−barrier/kT), with any zero-point term above, and with no entropy or tunnelling. They are for atoms that already lie as at that end, so the supply of a reactant isn't in them. A barrier under 0.15 eV has none, nor has a path with no top between its ends, or an end that is held or that lies over a dip. The isotope ratio is from the harmonic partition functions of the modes above. An error of 0.1 eV is a factor of 18 at 125 °C, and of 6 at 400 °C.", "forward at 125 °C": {"log10_per_second": {"HSE06": -4.2, "HISS": -5.1, "r²SCAN": -1.9, "r²SCAN+rVV10": -1.9, "RPBE": -2.7}, "spread_in_decades": 3.2, "rate_over_that_with_D_for_every_moving_H": 4.1}, "forward at 400 °C": {"log10_per_second": {"HSE06": 3.0, "HISS": 2.5, "r²SCAN": 4.4, "r²SCAN+rVV10": 4.4, "RPBE": 3.9}, "spread_in_decades": 1.9, "rate_over_that_with_D_for_every_moving_H": 2.5}, "reverse at 125 °C": {"log10_per_second": {"HSE06": -10.7, "HISS": -13.0, "r²SCAN": -10.0, "r²SCAN+rVV10": -9.7, "RPBE": -7.1}, "spread_in_decades": 5.9, "rate_over_that_with_D_for_every_moving_H": 2.0}, "reverse at 400 °C": {"log10_per_second": {"HSE06": -0.8, "HISS": -2.2, "r²SCAN": -0.4, "r²SCAN+rVV10": -0.2, "RPBE": 1.3}, "spread_in_decades": 3.5, "rate_over_that_with_D_for_every_moving_H": 1.6}}, "electrons_in_HSE06": {"gap of Si, eV": 1.13, "start": {"iao_charges": {"F237": -0.5, "H238": 0.46, "Si109": 0.51, "Si110": 0.57}}, "top": {"iao_charges": {"F237": -0.61, "H238": 0.13, "Si109": 0.63, "Si110": 0.78}}, "end": {"iao_charges": {"F237": -0.56, "H238": -0.17, "Si109": 0.73, "Si110": 1.07}}}, "ends_in_HSE06": {"start": [{"atom": "F237", "bonds_angstrom": {"H238": 0.936}}, {"atom": "H238", "bonds_angstrom": {"F237": 0.936}}, {"atom": "Si109", "bonds_angstrom": {"O222": 1.685, "Si105": 2.387, "Si100": 2.433, "Si110": 2.508}, "bond_angles_degrees": [102.1, 103.8, 106.7, 107.8, 113.6, 121.0]}, {"atom": "Si110", "bonds_angstrom": {"O224": 1.646, "Si101": 2.339, "Si102": 2.377, "Si109": 2.508}, "bond_angles_degrees": [101.8, 103.7, 105.5, 110.8, 111.6, 122.9]}], "end": [{"atom": "F237", "bonds_angstrom": {"Si110": 1.641}}, {"atom": "H238", "bonds_angstrom": {"Si109": 1.513}}, {"atom": "Si109", "bonds_angstrom": {"H238": 1.513, "O222": 1.63, "Si105": 2.358, "Si100": 2.364}, "bond_angles_degrees": [87.6, 101.9, 108.8, 109.3, 116.7, 126.4]}, {"atom": "Si110", "bonds_angstrom": {"F237": 1.641, "O224": 1.646, "Si102": 2.352, "Si101": 2.396}, "bond_angles_degrees": [95.5, 95.8, 96.1, 109.2, 123.0, 140.1]}]}, "near_atoms_in_HSE06_angstrom": {"start": {"H238": [1.0, -0.65, 1.34], "F237": [1.44, 0.16, 1.45], "Si110": [-0.59, 1.24, -0.76], "Si109": [-0.58, -1.26, -0.65], "O222": [-0.21, -1.87, 0.88], "O224": [-0.89, 2.2, 0.54], "Si105": [1.34, -1.82, -1.96], "Si102": [1.46, 1.83, -1.82], "O231": [-2.71, -0.18, 1.78], "O206": [-0.95, 1.48, 3.0], "Si169": [-0.46, 2.73, 2.0], "Si180": [-0.37, -2.6, 2.35], "Si176": [-1.85, 0.08, 3.13], "O191": [-0.98, -1.34, 3.27], "Si101": [-2.4, 1.73, -2.15], "Si114": [3.35, -1.18, -0.9], "Si95": [1.42, 0.04, -3.39], "Si111": [3.51, 1.16, -0.74], "O223": [1.13, 3.06, 1.89], "Si100": [-2.55, -2.02, -1.85], "H119": [-0.55, -3.94, -0.67], "O205": [3.76, -1.69, 0.64], "Si92": [-2.49, -0.19, -3.43], "O197": [4.07, 1.36, 0.78], "N132": [1.19, -3.11, 2.89], "N136": [-4.54, -0.21, -0.27], "Si116": [-4.35, 1.44, -0.92], "H150": [3.85, 1.21, 3.22]}, "top, those over 0.1 Å from the start": {"H238": [0.0, 0.0, 0.0], "F237": [0.87, 0.55, 0.79], "Si110": [-0.52, 1.47, -0.74], "Si109": [-0.59, -1.5, -0.68], "O222": [-0.37, -2.12, 0.82], "O224": [-0.98, 2.44, 0.49]}, "end, those over 0.1 Å from the start": {"H238": [-0.97, -0.26, -0.9], "F237": [0.27, 0.69, 0.55], "Si110": [-0.42, 1.63, -0.6], "Si109": [-0.64, -1.73, -0.77], "O222": [-0.34, -2.06, 0.8], "O224": [-0.98, 2.78, 0.44], "Si102": [1.54, 1.9, -1.88], "O206": [-1.02, 1.57, 2.87], "Si169": [-0.52, 2.91, 2.0], "O191": [-0.94, -1.26, 3.21], "Si101": [-2.32, 1.67, -2.06], "Si100": [-2.64, -2.19, -1.94]}}, "run_times": ["r²SCAN relaxation in our DFT code (236 atoms): 60 s on 16 vCPUs (AMD EPYC).", "r²SCAN single point with a search for lower states in our DFT code, 4 runs (236 to 238 atoms): 89 to 130 s each on 16 vCPUs (AMD EPYC, Intel Xeon).", "sketches of the reaction's routes from a model of springs: 3 s on 2 vCPUs (AMD EPYC).", "searches for saddles and their ends with a learned potential, and not DFT (238 atoms): 53 s on one shared H100.", "r²SCAN single point in our DFT code, 2 runs (238 atoms): 44 to 90 s each on 16 vCPUs (Intel Xeon).", "r²SCAN relaxation of a reaction's end in our DFT code, 4 runs (238 atoms): 81 to 137 s each on 16 vCPUs (Intel Xeon).", "r²SCAN elastic band in our DFT code (238 atoms): 1,025 s on 16 vCPUs (Intel Xeon).", "HSE06 relaxation in our DFT code (236 atoms): 245 s on 16 vCPUs (AMD EPYC).", "HSE06 single point with a search for lower states in our DFT code, 4 runs (236 to 238 atoms): 27 to 36 s each on one H200.", "HSE06 relaxation of a reaction's end in our DFT code, 2 runs (238 atoms): 12 to 14 s each on one H200.", "HSE06 elastic band in our DFT code (238 atoms): 93 s on one H200.", "HISS single point with a search for lower states in our DFT code, 4 runs (236 to 238 atoms): 43 to 48 s each on one H200.", "RPBE single point with a search for lower states in our DFT code, 4 runs (236 to 238 atoms): 59 to 89 s each on 16 vCPUs (AMD EPYC, Intel Xeon).", "r²SCAN+rVV10 single point with a search for lower states in our DFT code, 4 runs (236 to 238 atoms): 75 to 316 s each on 16 vCPUs (AMD EPYC, Intel Xeon).", "r²SCAN displacements of hydrogen in our DFT code, 3 runs (238 atoms): 107 to 185 s each on 16 vCPUs (AMD EPYC, Intel Xeon)."]}